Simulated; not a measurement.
{"formula": "CaFeRhP2", "space_group": "I-4m2", "property": "relaxed structure and formation energy", "method": {"name": "r²SCAN", "program": "dft", "known_error": "On magnetic metals in our tests, it missed measured formation enthalpies by 0.08 eV per atom and volumes by 2% on average. Its competing phases and elements may have used any of our builds. Put on one zero, their energies agreed within 0.13 meV per atom in nine of ten, but about one magnetic run in fifty ended in another state."}, "notes": ["A learned potential took the relaxation's first steps, and DFT finished it. No distortion of lower symmetry was looked for, except any that an order of spins or orbitals brings, so the crystal may be unstable against one.", "The hull is built from a list of measured and predicted phases of these elements, in the same method. Most of those were relaxed by a learned potential and then loosely by DFT, which in a few left the potential's cell as it was.", "In our tests the cohesive energies of 22 transition metals missed by 0.4 eV per atom on average, and a compound carries its elements' errors in proportion.", "The states at the Fermi level are averaged over about 0.1 eV.", "Our list of phases has no other structure of this formula, so none was compared.", "r²SCAN puts the magnetic metals Cr, Fe and Co too low in energy beside many of their compounds, so one that has been made can seem unstable, most of all where that element is among its competing phases. In our tests, the formation energies of CoSb, Co₂P, Zr₂Co, HfCo₂, FeGe, FeSi and Cr₃Si lay about 0.1 to 0.2 eV per atom above measured ones, but those of Pt's alloys with Cr or Fe (CrPt₃, FePt, FePt₃ and Fe₃Pt) lay about as far below.", "r²SCAN can give a metal moments that are too large, or that the real one lacks, and can choose the wrong order."], "structure": {"cell": {"a": 4.004, "c": 9.678}, "sites": [["Ca", "2a", 0, 0, 0], ["Fe", "2c", 0, 0.5, 0.25], ["Rh", "2d", 0, 0.5, 0.75], ["P", "4e", 0, 0, 0.3715]], "relaxed_in": "r²SCAN", "before_relaxation": {"source": "a calculated one from the Open Quantum Materials Database", "space_group": "I-4m2", "cell": {"a": 3.928, "c": 9.758}, "sites": [["Ca", "2a", 0, 0, 0], ["Fe", "2c", 0, 0.5, 0.25], ["Rh", "2d", 0, 0.5, 0.75], ["P", "4e", 0, 0, 0.3747]]}}, "values": {"formation_energy_eV_per_atom": -0.89, "energy_above_hull_meV_per_atom": 38, "cohesive_energy_eV_per_atom": 4.68, "band_gap_eV": 0.0, "states_at_fermi_level_per_eV_per_atom": 0.52, "unenhanced_sommerfeld_coefficient_mJ_per_K2_per_mol_of_atoms": 1.23, "density_g_per_cm3": 5.58, "volume_Å3_per_atom": 15.52, "magnetic_order": "antiferromagnetic", "kind_of_order_is_decided_in_this_method": true, "net_moment_μB_per_formula_unit": 0.0, "dimensions_of_bonding": 3, "is_polar": false, "nearest_neighbours_Å": {"Fe–P": 2.32, "Rh–P": 2.32, "Ca–P": 3.09}, "neighbours": {"Ca": "8 P at 3.09 Å [2 more P at 3.60 Å]", "Fe": "4 P at 2.32 Å and 4 Rh at 2.83 Å [FeP₄ tetrahedron, angles 105 to 119°]", "Rh": "4 P at 2.32 Å and 4 Fe at 2.83 Å [RhP₄ tetrahedron, angles 105 to 119°]", "P": "2 Fe at 2.32 Å, 2 Rh at 2.32 Å, 1 P at 2.49 Å and 4 Ca at 3.09 Å"}, "shortest_distances_of_other_pairs_Å": {"Ca–Fe": 3.14, "Ca–Rh": 3.14}, "lowest_mixture_of_other_formulas": [{"formula": "CaFe2P2", "space_group": "I4/mmm", "share_of_atoms": 0.5, "formation_energy_eV_per_atom": -0.757, "structure_is_from": "the Materials Project"}, {"formula": "CaRh2P2", "space_group": "P3_221", "share_of_atoms": 0.5, "formation_energy_eV_per_atom": -1.1, "structure_is_by_analogy": true}], "energy_above_that_mixture_meV_per_atom": 38}, "notes_on_the_results": {"notes": ["Through its 8 P, Ca shares faces with 4 Ca, edges with 4 Ca, 4 Fe and 4 Rh, and corners with 8 Fe and 8 Rh. Through its 4 P, Fe shares edges with 4 Ca and 4 Rh, and corners with 8 Ca and 4 Fe (Fe–P–Fe 119°). Through its 4 P, Rh shares edges with 4 Ca and 4 Fe, and corners with 8 Ca and 4 Rh (Rh–P–Rh 119°).", "The formation energy is relative to fcc Ca, ferromagnetic bcc Fe, fcc Rh and black P (measured enthalpies usually start from red P or else from white P, which lies higher)."]}, "run_times": {"relaxation_and_ground_state": ["The learned potential PET-OMat, first guess at the structure, which DFT may not use (5 atoms): 10 s on 4 vCPUs (AMD EPYC).", "r²SCAN single point, 16 runs: from 9 s (5 atoms, 512 k-points, light settings) to 41 s (10 atoms, 256 k-points, spin-polarised, light settings) on 4 vCPUs (Intel Xeon), summing to 5.8 min.", "r²SCAN single point, 3 runs (10 atoms, spin-polarised): from 13 s (576 k-points) to 23 s (256 k-points, light settings) on 16 vCPUs, summing to 54 s.", "r²SCAN relaxation, 4 runs (5 atoms, 512 k-points, spin-polarised): from 27 s (2 steps) to 47 s (8 steps) on 4 vCPUs (Intel Xeon), summing to 2.5 min.", "r²SCAN relaxation (10 atoms, 240 k-points, spin-polarised, 7 steps): 36 s on 16 vCPUs (Intel Xeon).", "r²SCAN single point with band energies (10 atoms, 576 k-points, bands at 240 k-points, spin-polarised): 27 s on 16 vCPUs (AMD EPYC).", "Together these used 65 vCPU-minutes."]}}